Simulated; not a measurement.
{"material": "amorphous Ti₇₀Si₁₅Ge₉La₆ oxide", "nominal_atomic_percent": {"Ge": 3.03, "La": 2.02, "O": 66.33, "Si": 5.05, "Ti": 23.57}, "how_its_cells_were_made": "The learned potential PET-MAD-S 1.6 cooled 6 melts of about 99 atoms (starting temperature 2700 to 3300 K) at 60 to 72 K/ps, with its pressure corrected to DFT's, to 45% of their starting temperature, and then to 300 K in a few ps. VASP, in r²SCAN+rVV10 without spin, then relaxed each glass's atoms and volume at 0 K. Springs kept the hot anions from pairing. So fast a quench leaves more disorder than a real glass has, and the composition may really crystallise or unmix.", "cell": "Number 1 of 6. One cell's values scatter about the glass's.", "atoms_in_the_cell": {"Ge": 3, "La": 2, "O": 67, "Si": 5, "Ti": 24}, "structure": {"method": "A learned potential's quench, last relaxed in r²SCAN+rVV10 by our DFT code.", "cubic_cell_side_angstrom": 10.833, "positions_angstrom": {"Ge": [[2.34, 3.25, 9.11], [1.41, 9.26, 5.26], [3.43, 6.21, 8.32]], "La": [[9.05, 10.01, 3.09], [6.1, 5.3, 5.04]], "O": [[9.33, 9.94, 7.84], [2.48, 6.76, 2.59], [6.12, 1.59, 8.62], [10.78, 6.75, 1.12], [0.31, 9.4, 1.72], [3.29, 7.9, 8.78], [9.73, 8.53, 10.03], [10.0, 4.58, 6.55], [7.0, 9.12, 3.71], [7.92, 8.31, 1.39], [1.2, 4.09, 3.0], [2.16, 3.11, 7.37], [4.82, 8.79, 1.99], [8.26, 0.33, 5.25], [9.95, 7.75, 3.4], [3.82, 1.04, 6.7], [2.87, 2.55, 4.93], [8.29, 5.9, 10.69], [5.49, 6.4, 1.09], [0.74, 0.38, 7.17], [9.92, 0.9, 1.83], [5.93, 1.69, 0.49], [2.44, 10.64, 0.44], [2.12, 0.21, 4.88], [2.66, 9.05, 6.48], [0.74, 7.55, 5.65], [10.7, 0.32, 10.1], [6.29, 3.26, 3.87], [6.24, 4.35, 10.34], [4.47, 1.38, 2.97], [9.84, 3.83, 1.14], [3.84, 4.82, 4.23], [2.0, 8.83, 3.66], [4.86, 3.56, 6.54], [10.58, 9.95, 5.13], [5.04, 6.3, 9.33], [6.82, 6.0, 7.23], [8.69, 2.26, 10.34], [6.66, 8.96, 6.54], [9.69, 7.32, 7.62], [1.37, 4.89, 5.5], [3.87, 5.85, 6.66], [9.18, 2.83, 3.87], [2.73, 10.47, 8.69], [1.3, 2.02, 1.24], [0.12, 2.19, 5.52], [5.16, 7.15, 3.82], [5.87, 1.07, 5.31], [7.52, 3.16, 6.17], [2.48, 4.73, 0.84], [7.43, 7.64, 8.93], [8.31, 6.99, 5.39], [7.47, 1.28, 2.8], [3.25, 1.92, 9.79], [9.86, 5.3, 4.04], [3.45, 4.62, 9.32], [1.58, 6.0, 8.0], [7.59, 6.29, 3.07], [0.81, 3.53, 9.85], [4.85, 10.61, 10.09], [4.54, 9.83, 4.54], [7.54, 10.75, 10.03], [4.61, 3.96, 1.74], [9.24, 1.69, 7.75], [0.86, 8.74, 8.37], [8.15, 4.36, 8.78], [7.43, 3.5, 1.56]], "Si": [[6.13, 0.75, 10.03], [8.92, 6.59, 3.95], [2.41, 9.04, 8.07], [10.13, 8.65, 8.48], [3.32, 0.29, 10.02]], "Ti": [[7.5, 2.09, 4.56], [2.81, 4.95, 2.65], [0.75, 7.77, 2.4], [0.05, 3.92, 4.6], [4.71, 5.03, 0.15], [1.75, 1.58, 6.24], [5.34, 1.91, 6.98], [3.9, 8.36, 3.39], [6.32, 7.59, 2.21], [6.81, 5.95, 9.11], [7.76, 7.6, 7.11], [0.39, 6.19, 6.72], [8.92, 2.41, 2.12], [5.7, 2.48, 2.12], [9.16, 7.37, 0.43], [9.06, 0.75, 9.43], [6.38, 9.98, 5.11], [8.83, 3.49, 7.38], [3.88, 0.88, 4.6], [0.71, 0.27, 0.86], [9.92, 0.33, 6.42], [0.87, 3.68, 0.89], [3.16, 4.26, 5.83], [8.15, 3.98, 10.79]]}}, "density": {"method": "The volume that VASP's r²SCAN+rVV10 gave after the learned potential's quench.", "known_error": "It was 4% from the measured density (root mean square) in 45 oxide glasses and dense films.", "g_per_cm3": 3.73}, "thermal_conductivity": {"method": "Calculated by the harmonic theory of Allen and Feldman, in r²SCAN+rVV10 without spin, by our plane-wave PAW DFT code. That relaxed the cell's atoms again at its volume, to 0.003 eV/Å, and found its force constants by perturbation theory, at 500 eV and Γ. They were interpolated to 4×4×4 wavevectors, with the long-ranged forces of the Born charges. A mode's diffusivity sums its couplings to the others by the heat flux, and we gave that sum's delta function a Gaussian's standard deviation of 1.2 meV, which is four spacings of the lower half of the modes. The modes have Bose–Einstein statistics, and the structure is frozen at every temperature. Anharmonicity, the long free paths of sound waves, any electrons' heat and a film's interfaces are left out.", "known_error": "It usually reads low, and it failed its check on films. For about 55 bulk oxide glasses at room temperature, it gave a median 0.8 of the measured value, and 0.65 to 1.1 for eight in ten. About a quarter of those were measured as diffusivities, which we multiplied by our own heat capacities. For 19 oxide and nitride films the median was 0.8 too, but that range was 0.5 to 1.6, and it predicted the changes between one laboratory's films no better than assuming none. In–Zn and In–Ga–Zn oxides read 0.45 to 0.75, and no oxide of Hf or Zr could be checked. Other temperatures are nearly unchecked, and the cold values can be much lower still, as Si₃N₄'s was at 100 K.", "at_300_k_w_per_m_k": 0.99, "along_x_y_and_z_at_300_k_w_per_m_k": [1.02, 0.978, 0.975], "by_temperature_w_per_m_k": {"100 K": 0.464, "150 K": 0.664, "200 K": 0.809, "250 K": 0.913, "300 K": 0.99, "400 K": 1.09, "500 K": 1.14, "600 K": 1.18}}, "dielectric_response": {"method": "Perturbation theory in r²SCAN+rVV10 by our DFT code, on a shifted 2×2×2 mesh, with the ions' part from the harmonic modes at Γ. One soft mode can dominate that part in a cell.", "known_error": "These weren't themselves checked against measurements. In 356 oxide cells both constants were a median 2% above those of a method in VASP, whose static constant erred by about 25% against measured oxides. That one was 1.6 to 1.8 times too high for five of nine films with much La or Zr, and only 0.4 to 0.6 of the four highest measured constants, those of Nb₂O₅, SrTa₂O₆, LaLuO₃ and a bismuth borate.", "electronic_dielectric_constant": 4.34, "static_dielectric_constant": 23.2, "mean_born_charges_e": {"Ge": 4.16, "La": 4.22, "O": -2.34, "Si": 3.9, "Ti": 4.85}}, "run_times": ["r²SCAN+rVV10 relaxation, perturbation theory with a field and Allen–Feldman sums in our DFT code (101 atoms): 558 s on 16 vCPUs (AMD EPYC)."]}